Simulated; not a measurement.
{"material": "amorphous La₀.₆Mg₀.₄O₁.₃ on 4H-SiC", "family": "amorphous insulators on GaN and silicon carbide", "design": {"channel": "4H-SiC", "host": "La", "guest": "Mg", "share": 0.4, "nitrogen": 0}, "what": "one cell of amorphous La₀.₆Mg₀.₄O₁.₃", "formula": "La26Mg17O56", "method": "Quenched from the melt with the learned potential PET-MAD, which also gave the vibrations, and relaxed with its cell in r²SCAN (our DFT code). The gap with vibrations is from one snapshot, so its difference from the gap at rest is noisy. A gap is at Γ. It passes over one filled level for every 20 anions, and up to as many empty ones that are spread over fewer than ten atoms. The optical permittivity is from r²SCAN in VASP.", "check_against_measurements": {"summary": "Barriers for holes were compared with 18 photoemission values from three groups, mostly of simple oxides on GaN. A change of insulator within one group's values was 0.63 eV off, against 1.03 eV for predicting no change, but among the metal oxides alone it was hardly better than predicting no change. Barriers for electrons failed the same check (1.6 eV off, no better than no change), and oxynitrides, the interface's own dipole and the other properties are unchecked.", "properties": {"barrier for holes": {"bar": "missed, with an error in a change of 0.63 eV, where 0.5 was allowed and predicting no change gives 1.03", "least_change_taken_as_resolved": "0.65 eV"}}, "failed": {"barrier for electrons": "an error in a change of 1.63 eV, against a bar of 0.50 and 1.60 for predicting no change"}}, "known_limit": "Against 12 measured cases on GaN and SiC, ten of this method's conduction edges were within about 0.8 eV, as often high as low. MgO's was about 3 eV too low, and that of an oxide of Al and Ti 1.5 eV too high. So a change in the barrier for electrons between insulators was no better than predicting none.", "caveats": ["By our own rule, a cell is partly crystallised if its cations' strongest Bragg peak is over half a perfect crystal's. Glassy ones have 0.15 to 0.4 of it, and some lie between.", "The hybrid's gaps of these glasses can miss those of real films by about 2 eV either way. Silica's is 9.9 eV against a measured 8.9 (Afanas'ev and Stesmans, 2000), and MgO's barriers on GaN are 2.3 eV for holes and 0.1 for electrons, against a measured 1.2 and 2.8 (Supardan and colleagues, 2019)."], "quench_ps": 14.4, "partly_crystallised": false, "density_g_cm3": 4.996, "optical_permittivity_zz": 3.708, "gap_ev": {"r2scan": 3.387, "hse06": 4.364, "dielectric_dependent_pbe0": 5.266, "dielectric_dependent_pbe0_with_vibrations": 5.007}, "cations": {"La": {"anions_around": 6.038, "median_bond_angstrom": 2.43}, "Mg": {"anions_around": 4.294, "median_bond_angstrom": 1.99}}, "largest_force_left_ev_angstrom": 0.029, "structure_from_learned_potential": {"lattice_angstrom": [[11.75, 0.0, 0.0], [0.0, 11.75, 0.0], [0.0, 0.0, 11.75]], "sites_fractional": [["Mg", 0.4969, 0.3565, 0.2611], ["Mg", 0.0402, 0.52, 0.403], ["O", 0.2029, 0.4726, 0.0559], ["La", 0.6241, 0.5005, 0.8216], ["La", 0.112, 0.0827, 0.1645], ["O", 0.3044, 0.0348, 0.7043], ["Mg", 0.7304, 0.1502, 0.4551], ["La", 0.4149, 0.0064, 0.8903], ["O", 0.9751, 0.6718, 0.1703], ["O", 0.9848, 0.1679, 0.826], ["La", 0.9415, 0.8708, 0.5542], ["O", 0.7077, 0.4498, 0.5308], ["Mg", 0.9216, 0.1279, 0.663], ["La", 0.1553, 0.4601, 0.6239], ["O", 0.9991, 0.4809, 0.9112], ["O", 0.7861, 0.8079, 0.4238], ["O", 0.2152, 0.4925, 0.4352], ["Mg", 0.3679, 0.5242, 0.0588], ["O", 0.3954, 0.9972, 0.4294], ["O", 0.3997, 0.4813, 0.2158], ["La", 0.7307, 0.6396, 0.5492], ["La", 0.2364, 0.3637, 0.2509], ["Mg", 0.3761, 0.7866, 0.1347], ["O", 0.3749, 0.2042, 0.8889], ["O", 0.0505, 0.8024, 0.9157], ["O", 0.2269, 0.3715, 0.7825], ["O", 0.5114, 0.064, 0.057], ["O", 0.0156, 0.9108, 0.129], ["La", 0.1973, 0.7846, 0.7674], ["O", 0.6364, 0.3767, 0.1794], ["Mg", 0.651, 0.2197, 0.7344], ["O", 0.6729, 0.3005, 0.8894], ["La", 0.6976, 0.8793, 0.7616], ["O", 0.9036, 0.3143, 0.0665], ["La", 0.4789, 0.0615, 0.6021], ["La", 0.4067, 0.0463, 0.2371], ["La", 0.1985, 0.025, 0.5019], ["Mg", 0.4968, 0.7411, 0.6376], ["O", 0.5299, 0.6878, 0.4822], ["La", 0.7796, 0.2204, 0.1712], ["O", 0.4539, 0.4402, 0.9397], ["O", 0.8142, 0.4942, 0.7432], ["Mg", 0.8548, 0.693, 0.302], ["La", 0.9901, 0.238, 0.4164], ["La", 0.9074, 0.6482, 0.8364], ["La", 0.3918, 0.5846, 0.3846], ["O", 0.8118, 0.2511, 0.6821], ["O", 0.5175, 0.4132, 0.4083], ["O", 0.4008, 0.2423, 0.1949], ["O", 0.8008, 0.0442, 0.0708], ["O", 0.7923, 0.2809, 0.3666], ["O", 0.8116, 0.827, 0.9345], ["O", 0.7456, 0.5701, 0.3066], ["O", 0.0463, 0.4055, 0.2825], ["O", 0.5827, 0.0669, 0.7751], ["O", 0.5534, 0.86, 0.9019], ["La", 0.939, 0.993, 0.9172], ["La", 0.8637, 0.9641, 0.2884], ["O", 0.6801, 0.0407, 0.3295], ["O", 0.1472, 0.0423, 0.9591], ["Mg", 0.838, 0.3956, 0.6099], ["O", 0.0619, 0.9421, 0.3749], ["O", 0.4676, 0.6607, 0.0491], ["O", 0.0886, 0.1676, 0.598], ["Mg", 0.9093, 0.7886, 0.0726], ["Mg", 0.5689, 0.3588, 0.5523], ["Mg", 0.1604, 0.4857, 0.8907], ["O", 0.1314, 0.5978, 0.7554], ["O", 0.7566, 0.5606, 0.9797], ["Mg", 0.4419, 0.7369, 0.9019], ["O", 0.6254, 0.674, 0.7191], ["O", 0.131, 0.8726, 0.6059], ["O", 0.8783, 0.0754, 0.493], ["O", 0.6083, 0.1972, 0.5571], ["O", 0.5058, 0.8679, 0.2099], ["O", 0.3107, 0.8257, 0.9616], ["O", 0.5177, 0.363, 0.708], ["La", 0.5917, 0.8635, 0.3911], ["La", 0.6542, 0.9114, 0.0677], ["O", 0.7764, 0.7977, 0.1849], ["O", 0.9949, 0.678, 0.4057], ["Mg", 0.3893, 0.3522, 0.8118], ["O", 0.2526, 0.9336, 0.1677], ["La", 0.6482, 0.5815, 0.1319], ["O", 0.8546, 0.7397, 0.6702], ["La", 0.1197, 0.7781, 0.2778], ["La", 0.9895, 0.486, 0.1075], ["Mg", 0.1647, 0.8833, 0.0176], ["La", 0.1793, 0.1669, 0.7977], ["O", 0.1836, 0.1804, 0.3266], ["O", 0.8753, 0.977, 0.725], ["O", 0.3787, 0.7206, 0.7463], ["O", 0.9475, 0.1385, 0.2487], ["La", 0.5195, 0.2605, 0.015], ["O", 0.2999, 0.7065, 0.263], ["O", 0.5742, 0.8885, 0.5966], ["Mg", 0.7005, 0.4216, 0.3646], ["La", 0.872, 0.3281, 0.8699], ["O", 0.9855, 0.4244, 0.5334]]}, "structure_after_r2scan": {"lattice_angstrom": [[11.63, 0.062, 0.249], [0.062, 12.009, 0.034], [0.249, 0.034, 11.715]], "sites_fractional": [["Mg", 0.5003, 0.3514, 0.2554], ["Mg", 0.0478, 0.5126, 0.4076], ["O", 0.2041, 0.4677, 0.0624], ["La", 0.6132, 0.4982, 0.8022], ["La", 0.1188, 0.0822, 0.1649], ["O", 0.3073, 0.0276, 0.707], ["Mg", 0.7313, 0.1555, 0.4603], ["La", 0.408, 0.0052, 0.8986], ["O", 0.977, 0.6725, 0.1595], ["O", 0.9828, 0.1716, 0.83], ["La", 0.9434, 0.8789, 0.5605], ["O", 0.7102, 0.4573, 0.537], ["Mg", 0.9293, 0.1278, 0.6658], ["La", 0.1618, 0.4731, 0.6327], ["O", 0.9833, 0.4869, 0.9351], ["O", 0.7893, 0.8043, 0.4295], ["O", 0.2219, 0.4969, 0.434], ["Mg", 0.364, 0.5279, 0.0564], ["O", 0.4044, 0.9983, 0.4333], ["O", 0.4085, 0.4809, 0.2102], ["La", 0.7474, 0.645, 0.556], ["La", 0.237, 0.3667, 0.2381], ["Mg", 0.3776, 0.7908, 0.14], ["O", 0.3751, 0.2077, 0.8747], ["O", 0.0478, 0.8116, 0.9225], ["O", 0.2082, 0.3725, 0.7923], ["O", 0.5123, 0.0654, 0.0559], ["O", 0.0209, 0.9125, 0.1345], ["La", 0.1964, 0.784, 0.7736], ["O", 0.6296, 0.357, 0.1491], ["Mg", 0.6718, 0.2022, 0.7269], ["O", 0.6654, 0.3047, 0.8602], ["La", 0.6958, 0.8794, 0.7633], ["O", 0.8866, 0.3126, 0.0669], ["La", 0.4824, 0.0608, 0.6074], ["La", 0.4105, 0.0498, 0.2392], ["La", 0.2027, 0.0133, 0.5005], ["Mg", 0.499, 0.7387, 0.6357], ["O", 0.5354, 0.6882, 0.4769], ["La", 0.773, 0.2093, 0.1799], ["O", 0.4539, 0.4406, 0.939], ["O", 0.8234, 0.4984, 0.7399], ["Mg", 0.8507, 0.6904, 0.293], ["La", 0.995, 0.2336, 0.4186], ["La", 0.8994, 0.6468, 0.8452], ["La", 0.3985, 0.5825, 0.382], ["O", 0.8251, 0.2528, 0.673], ["O", 0.535, 0.4153, 0.3959], ["O", 0.4, 0.2425, 0.1933], ["O", 0.7999, 0.045, 0.0685], ["O", 0.793, 0.2838, 0.3693], ["O", 0.8089, 0.8285, 0.9386], ["O", 0.7663, 0.5497, 0.2701], ["O", 0.0459, 0.4001, 0.2878], ["O", 0.5915, 0.0615, 0.773], ["O", 0.5492, 0.8623, 0.9055], ["La", 0.9391, 0.997, 0.9188], ["La", 0.8677, 0.9634, 0.2945], ["O", 0.6805, 0.0483, 0.3363], ["O", 0.1554, 0.0425, 0.955], ["Mg", 0.8442, 0.3981, 0.6092], ["O", 0.0616, 0.9301, 0.3802], ["O", 0.4608, 0.663, 0.0484], ["O", 0.0943, 0.1496, 0.5974], ["Mg", 0.9188, 0.7954, 0.0702], ["Mg", 0.5634, 0.368, 0.5511], ["Mg", 0.1459, 0.4862, 0.9057], ["O", 0.1225, 0.6005, 0.7718], ["O", 0.7352, 0.556, 0.9652], ["Mg", 0.4416, 0.739, 0.9011], ["O", 0.6295, 0.6791, 0.7184], ["O", 0.1337, 0.8628, 0.6064], ["O", 0.8779, 0.0754, 0.4956], ["O", 0.6067, 0.2088, 0.5681], ["O", 0.5075, 0.868, 0.2133], ["O", 0.3077, 0.8284, 0.957], ["O", 0.4738, 0.4114, 0.6856], ["La", 0.5922, 0.864, 0.3934], ["La", 0.6565, 0.9081, 0.069], ["O", 0.7831, 0.8113, 0.1932], ["O", 0.9868, 0.662, 0.3981], ["Mg", 0.3758, 0.3625, 0.8132], ["O", 0.2623, 0.9359, 0.1658], ["La", 0.6289, 0.5572, 0.1197], ["O", 0.8609, 0.7446, 0.6758], ["La", 0.1152, 0.7686, 0.2778], ["La", 0.9536, 0.4818, 0.132], ["Mg", 0.1636, 0.8869, 0.0204], ["La", 0.1803, 0.1668, 0.793], ["O", 0.1847, 0.1736, 0.326], ["O", 0.8753, 0.9827, 0.73], ["O", 0.3791, 0.7144, 0.7489], ["O", 0.9506, 0.1363, 0.2506], ["La", 0.5208, 0.258, 0.001], ["O", 0.2997, 0.7059, 0.2672], ["O", 0.5713, 0.8872, 0.5993], ["Mg", 0.7105, 0.4273, 0.3714], ["La", 0.8698, 0.335, 0.8719], ["O", 0.9997, 0.4192, 0.5403]]}, "run_times": ["r²SCAN and HSE06 on the channel's crystal in our DFT code (8 atoms): 8 s on 16 vCPUs (Intel Xeon).", "melt, quench and vibrations of the glass with PET-MAD, 6 runs (99 atoms): 1,630 to 2,164 s each on 4 vCPUs (AMD EPYC).", "r²SCAN relaxation of the glass in our DFT code, 6 runs (99 atoms): 138 to 864 s each on 16 vCPUs (AMD EPYC, Intel Xeon).", "levels of the glass in our DFT code, once with HSE06 and twice with dielectric-dependent PBE0, 6 runs (99 atoms): 284 to 482 s each on 16 vCPUs (AMD EPYC, Intel Xeon).", "melt and quench of the insulator on the channel with PET-MAD, 10 runs (272 atoms): 748 to 1,595 s each on 16 vCPUs (AMD EPYC, Intel Xeon).", "r²SCAN relaxation of the stack in our DFT code, 10 runs (368 atoms): 247 to 835 s each on 16 vCPUs (AMD EPYC, Intel Xeon)."]}